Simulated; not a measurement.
{"formula": "SrCaSe2", "space_group": "P4/nmm", "property": "band gap", "method": {"name": "HSE06, without phonons or spin–orbit coupling, but for the values that name the coupling", "program": "dft", "known_error": "In our tests on 150 semiconductors to which it gave 1 to 4 eV, HSE06 missed the measured gap by 0.3 eV on average, and was up to about 1 eV too narrow in ionic ones."}, "notes": ["The change that spin–orbit coupling makes to the gap is from HSE06 made self-consistent with it.", "In our tests on 16 gaps under 4 eV, HSE06 with the coupling was 0.2 eV narrower than measured on average, and it can be 1 eV narrower in an ionic crystal."], "caution": "The crystal's structure or ground state is in some doubt; see the notes after the results.", "structure": {"origin_choice": 2, "cell": {"a": 4.31, "c": 12.135}, "sites": [["Sr", "2c", 0.25, 0.25, 0.1284], ["Ca", "2c", 0.25, 0.25, 0.6216], ["Se", "2c", 0.25, 0.25, 0.3809], ["Se", "2c", 0.25, 0.25, 0.8688]], "relaxed_in": "r²SCAN+rVV10", "starting_structure": "a calculated one from the Open Quantum Materials Database"}, "values": {"band_gap_eV": 2.99, "gap_type": "direct", "valence_top_at": "Γ", "conduction_bottom_at": "Γ", "least_direct_gap_eV": 2.99, "band_gap_with_spin_orbit_eV": 2.85, "least_direct_gap_with_spin_orbit_eV": 2.85}, "ground_state": {"method": "r²SCAN+rVV10", "program": "dft", "energy_above_hull_meV_per_atom": 20, "band_gap_eV": 2.51, "magnetic_order": "none"}, "notes_on_the_results": {"notes": ["The remaining notes are on the crystal's structure and ground state.", "Another structure of this formula, one from Alexandria in space group R-3m, lies 10 meV per atom below the crystal."]}, "run_times": {"this_property": ["HSE06 single point with band energies (8 atoms, 50 k-points, bands at 2 k-points): 16 s on 16 vCPUs (AMD EPYC).", "r²SCAN+SOC single point with band energies (8 atoms, 32 k-points, with a search for the band edges over many further k-points): 8 s on 16 vCPUs (AMD EPYC).", "HSE06+SOC single point (8 atoms, 50 k-points): 1.7 min on 16 vCPUs (AMD EPYC).", "r²SCAN single point, 2 runs (8 atoms): 6 s (50 k-points) and 8 s (243 k-points) on 4 vCPUs (AMD EPYC).", "r²SCAN single point with band energies, 3 runs (8 atoms, 50 k-points): from 6 s (bands at 5 k-points) to 13 s (bands at 40 k-points) on 4 vCPUs (AMD EPYC), summing to 27 s.", "Together these used 37 vCPU-minutes."]}}